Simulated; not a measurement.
{"material": "amorphous Sc₀.₇Y₀.₃O₁.₅ on 4H-SiC", "family": "amorphous insulators on GaN and silicon carbide", "design": {"channel": "4H-SiC", "host": "Sc", "guest": "Y", "share": 0.3, "nitrogen": 0}, "what": "one cell of amorphous Sc₀.₇Y₀.₃O₁.₅", "formula": "Sc28Y12O60", "method": "Quenched from the melt with the learned potential PET-MAD, which also gave the vibrations, and relaxed with its cell in r²SCAN (our DFT code). The gap with vibrations is from one snapshot, so its difference from the gap at rest is noisy. A gap is at Γ. It passes over one filled level for every 20 anions, and up to as many empty ones that are spread over fewer than ten atoms. The optical permittivity is from r²SCAN in VASP.", "check_against_measurements": {"summary": "Barriers for holes were compared with 18 photoemission values from three groups, mostly of simple oxides on GaN. A change of insulator within one group's values was 0.63 eV off, against 1.03 eV for predicting no change, but among the metal oxides alone it was hardly better than predicting no change. Barriers for electrons failed the same check (1.6 eV off, no better than no change), and oxynitrides, the interface's own dipole and the other properties are unchecked.", "properties": {"barrier for holes": {"bar": "missed, with an error in a change of 0.63 eV, where 0.5 was allowed and predicting no change gives 1.03", "least_change_taken_as_resolved": "0.65 eV"}}, "failed": {"barrier for electrons": "an error in a change of 1.63 eV, against a bar of 0.50 and 1.60 for predicting no change"}}, "known_limit": "Against 12 measured cases on GaN and SiC, ten of this method's conduction edges were within about 0.8 eV, as often high as low. MgO's was about 3 eV too low, and that of an oxide of Al and Ti 1.5 eV too high. So a change in the barrier for electrons between insulators was no better than predicting none.", "caveats": ["By our own rule, a cell is partly crystallised if its cations' strongest Bragg peak is over half a perfect crystal's. Glassy ones have 0.15 to 0.4 of it, and some lie between.", "The hybrid's gaps of these glasses can miss those of real films by about 2 eV either way. Silica's is 9.9 eV against a measured 8.9 (Afanas'ev and Stesmans, 2000), and MgO's barriers on GaN are 2.3 eV for holes and 0.1 for electrons, against a measured 1.2 and 2.8 (Supardan and colleagues, 2019)."], "quench_ps": 13.8, "partly_crystallised": false, "gap_ev": {"r2scan": 4.296, "hse06": 5.319, "dielectric_dependent_pbe0": 6.212, "dielectric_dependent_pbe0_with_vibrations": 5.856}, "cations": {"Sc": {"anions_around": 5.321, "median_bond_angstrom": 2.078}, "Y": {"anions_around": 6.167, "median_bond_angstrom": 2.293}}, "largest_force_left_ev_angstrom": 0.054, "structure_from_learned_potential": {"lattice_angstrom": [[11.293, 0.0, 0.0], [0.0, 11.293, 0.0], [0.0, 0.0, 11.293]], "sites_fractional": [["O", 0.2721, 0.9179, 0.0837], ["Sc", 0.4239, 0.328, 0.4243], ["Sc", 0.4107, 0.9818, 0.9676], ["O", 0.7668, 0.5322, 0.4574], ["Sc", 0.3854, 0.8487, 0.2199], ["O", 0.9037, 0.1473, 0.8723], ["Y", 0.6587, 0.5128, 0.8658], ["Sc", 0.539, 0.6151, 0.0904], ["O", 0.2636, 0.8921, 0.8437], ["Y", 0.9405, 0.016, 0.546], ["Sc", 0.1577, 0.8297, 0.4186], ["O", 0.7566, 0.331, 0.5863], ["O", 0.7827, 0.6692, 0.872], ["O", 0.2712, 0.3594, 0.0426], ["O", 0.2945, 0.6054, 0.8352], ["Sc", 0.1521, 0.0012, 0.1915], ["O", 0.2374, 0.9241, 0.5632], ["O", 0.1839, 0.1549, 0.8209], ["Sc", 0.1418, 0.861, 0.9701], ["O", 0.456, 0.7776, 0.3734], ["O", 0.956, 0.8276, 0.9335], ["Sc", 0.3909, 0.7544, 0.8209], ["O", 0.3901, 0.6771, 0.1655], ["O", 0.8471, 0.2483, 0.3953], ["O", 0.0737, 0.8364, 0.2508], ["O", 0.5338, 0.0267, 0.5976], ["O", 0.9271, 0.6322, 0.6728], ["O", 0.2163, 0.4671, 0.5789], ["O", 0.0263, 0.042, 0.3507], ["Sc", 0.8914, 0.9943, 0.9731], ["Y", 0.1943, 0.1288, 0.4227], ["Y", 0.3747, 0.5283, 0.6686], ["O", 0.1001, 0.3761, 0.8517], ["O", 0.9272, 0.6306, 0.1829], ["O", 0.0919, 0.1223, 0.5945], ["O", 0.0079, 0.9218, 0.7137], ["Y", 0.6308, 0.3436, 0.1761], ["O", 0.7059, 0.6953, 0.098], ["Sc", 0.8802, 0.6878, 0.0219], ["Y", 0.68, 0.0009, 0.1665], ["O", 0.501, 0.9391, 0.1214], ["O", 0.9759, 0.362, 0.6465], ["O", 0.1176, 0.4904, 0.1756], ["Sc", 0.3085, 0.2627, 0.9051], ["Sc", 0.9507, 0.4498, 0.122], ["O", 0.8089, 0.3976, 0.8317], ["Y", 0.6838, 0.1725, 0.4678], ["Sc", 0.4172, 0.6012, 0.3341], ["Sc", 0.7988, 0.2425, 0.7395], ["O", 0.3222, 0.2185, 0.5342], ["Sc", 0.8974, 0.3891, 0.4854], ["Y", 0.4245, 0.875, 0.5343], ["O", 0.5769, 0.5434, 0.2559], ["Sc", 0.1045, 0.6655, 0.2091], ["O", 0.414, 0.7287, 0.653], ["O", 0.5682, 0.505, 0.7052], ["Sc", 0.6312, 0.4565, 0.5526], ["Y", 0.4631, 0.1986, 0.6887], ["O", 0.7851, 0.0873, 0.625], ["O", 0.5712, 0.4512, 0.0249], ["O", 0.2711, 0.944, 0.3316], ["O", 0.5134, 0.9026, 0.8423], ["Sc", 0.8973, 0.7822, 0.7619], ["Sc", 0.1648, 0.484, 0.4164], ["O", 0.225, 0.1561, 0.2274], ["O", 0.0708, 0.0321, 0.0216], ["Sc", 0.8947, 0.6633, 0.4932], ["O", 0.4648, 0.5035, 0.4821], ["Sc", 0.1639, 0.9965, 0.7132], ["Sc", 0.6526, 0.0089, 0.7307], ["Y", 0.1599, 0.3003, 0.6646], ["Sc", 0.0486, 0.2092, 0.9386], ["Sc", 0.1988, 0.3286, 0.2047], ["Sc", 0.7529, 0.6021, 0.2682], ["O", 0.5489, 0.2503, 0.3258], ["O", 0.7718, 0.0146, 0.3583], ["O", 0.9971, 0.5412, 0.4275], ["O", 0.3479, 0.3441, 0.7574], ["Sc", 0.9018, 0.885, 0.3108], ["O", 0.1112, 0.3132, 0.3824], ["O", 0.7981, 0.4323, 0.204], ["Sc", 0.9528, 0.4788, 0.7821], ["O", 0.9833, 0.8313, 0.4782], ["O", 0.4256, 0.1389, 0.9048], ["O", 0.6381, 0.1807, 0.7766], ["O", 0.7196, 0.9546, 0.9757], ["Sc", 0.6578, 0.8041, 0.905], ["O", 0.9716, 0.5388, 0.9644], ["O", 0.8028, 0.7463, 0.3567], ["O", 0.5442, 0.2955, 0.5526], ["O", 0.7313, 0.1794, 0.1473], ["Y", 0.1846, 0.5219, 0.9687], ["O", 0.8768, 0.9716, 0.1521], ["O", 0.3168, 0.4285, 0.3124], ["Y", 0.9055, 0.1661, 0.24], ["O", 0.1432, 0.7019, 0.0416], ["O", 0.0141, 0.2779, 0.1083], ["O", 0.2156, 0.6658, 0.3659], ["O", 0.5302, 0.677, 0.9166], ["O", 0.742, 0.8572, 0.7432]]}, "structure_after_r2scan": {"lattice_angstrom": [[11.398, -0.066, -0.006], [-0.066, 11.185, 0.302], [-0.006, 0.302, 11.301]], "sites_fractional": [["O", 0.2701, 0.9224, 0.0827], ["Sc", 0.4232, 0.3312, 0.4359], ["Sc", 0.4094, 0.983, 0.9656], ["O", 0.7695, 0.5303, 0.4577], ["Sc", 0.3823, 0.8477, 0.2165], ["O", 0.9004, 0.149, 0.8742], ["Y", 0.658, 0.5115, 0.8651], ["Sc", 0.5424, 0.6121, 0.0894], ["O", 0.2656, 0.8965, 0.8423], ["Y", 0.9334, 0.0298, 0.5343], ["Sc", 0.1528, 0.8291, 0.4173], ["O", 0.753, 0.326, 0.583], ["O", 0.7833, 0.6655, 0.8725], ["O", 0.2733, 0.3683, 0.0395], ["O", 0.2937, 0.6092, 0.8306], ["Sc", 0.1522, 0.0086, 0.1893], ["O", 0.2312, 0.9303, 0.5565], ["O", 0.1787, 0.1564, 0.8163], ["Sc", 0.1428, 0.868, 0.9692], ["O", 0.4595, 0.7789, 0.3695], ["O", 0.9557, 0.8284, 0.9327], ["Sc", 0.3919, 0.7596, 0.8161], ["O", 0.3982, 0.6786, 0.1622], ["O", 0.8657, 0.2218, 0.4216], ["O", 0.0715, 0.8382, 0.2481], ["O", 0.5349, 0.0298, 0.5854], ["O", 0.9272, 0.6336, 0.6747], ["O", 0.2239, 0.4706, 0.5712], ["O", 0.0327, 0.0427, 0.3438], ["Sc", 0.89, 0.9919, 0.9762], ["Y", 0.1975, 0.1255, 0.423], ["Y", 0.3762, 0.5353, 0.6667], ["O", 0.104, 0.3773, 0.8497], ["O", 0.9264, 0.6225, 0.181], ["O", 0.0893, 0.1274, 0.5882], ["O", 0.0055, 0.9238, 0.7077], ["Y", 0.6296, 0.342, 0.1859], ["O", 0.7079, 0.6915, 0.0937], ["Sc", 0.8806, 0.6816, 0.0177], ["Y", 0.6794, 0.9918, 0.1707], ["O", 0.5, 0.9425, 0.1201], ["O", 0.9746, 0.3635, 0.646], ["O", 0.1189, 0.4897, 0.1817], ["Sc", 0.2979, 0.27, 0.9022], ["Sc", 0.955, 0.444, 0.1294], ["O", 0.8028, 0.3958, 0.8239], ["Y", 0.6764, 0.1701, 0.4776], ["Sc", 0.4247, 0.6013, 0.3319], ["Sc", 0.7914, 0.2364, 0.7428], ["O", 0.3215, 0.2131, 0.5408], ["Sc", 0.8947, 0.383, 0.4861], ["Y", 0.4183, 0.8847, 0.5177], ["O", 0.5829, 0.5393, 0.2579], ["Sc", 0.1008, 0.6673, 0.2081], ["O", 0.4122, 0.7401, 0.6478], ["O", 0.5686, 0.5113, 0.7044], ["Sc", 0.6306, 0.4577, 0.5564], ["Y", 0.4553, 0.1922, 0.6976], ["O", 0.7833, 0.0845, 0.6309], ["O", 0.5771, 0.4488, 0.0297], ["O", 0.2735, 0.9409, 0.3309], ["O", 0.5148, 0.9077, 0.8432], ["Sc", 0.8967, 0.7845, 0.76], ["Sc", 0.1665, 0.4863, 0.4101], ["O", 0.2323, 0.1595, 0.2262], ["O", 0.0708, 0.0332, 0.0191], ["Sc", 0.897, 0.6599, 0.4934], ["O", 0.4688, 0.5066, 0.4847], ["Sc", 0.1594, 0.9992, 0.7058], ["Sc", 0.6462, 0.0017, 0.7243], ["Y", 0.1587, 0.3017, 0.6591], ["Sc", 0.0456, 0.2089, 0.9379], ["Sc", 0.213, 0.3345, 0.207], ["Sc", 0.7587, 0.5957, 0.2698], ["O", 0.5465, 0.2538, 0.3403], ["O", 0.778, 0.0095, 0.3646], ["O", 0.9991, 0.5405, 0.4273], ["O", 0.3479, 0.3466, 0.7526], ["Sc", 0.9044, 0.8868, 0.3117], ["O", 0.1243, 0.3132, 0.3814], ["O", 0.8071, 0.4133, 0.2238], ["Sc", 0.951, 0.4756, 0.7812], ["O", 0.9807, 0.8316, 0.4778], ["O", 0.414, 0.1451, 0.9029], ["O", 0.6328, 0.1692, 0.7779], ["O", 0.7217, 0.946, 0.9853], ["Sc", 0.6594, 0.8014, 0.9091], ["O", 0.9706, 0.5315, 0.9652], ["O", 0.8067, 0.7425, 0.3489], ["O", 0.5416, 0.2968, 0.5642], ["O", 0.7192, 0.1759, 0.1606], ["Y", 0.181, 0.5271, 0.9655], ["O", 0.8769, 0.9834, 0.1543], ["O", 0.3255, 0.4347, 0.3119], ["Y", 0.8955, 0.169, 0.2453], ["O", 0.1426, 0.7035, 0.0405], ["O", 0.0106, 0.2735, 0.1061], ["O", 0.2158, 0.67, 0.359], ["O", 0.5303, 0.6749, 0.9136], ["O", 0.7406, 0.8557, 0.7484]]}, "run_times": ["r²SCAN and HSE06 on the channel's crystal in our DFT code (8 atoms): 8 s on 16 vCPUs (Intel Xeon).", "melt, quench and vibrations of the glass with PET-MAD, 6 runs (100 atoms): 2,417 to 2,823 s each on 4 vCPUs (AMD EPYC).", "r²SCAN relaxation of the glass in our DFT code, 6 runs (100 atoms): 148 to 355 s each on 16 vCPUs (AMD EPYC, Intel Xeon).", "levels of the glass in our DFT code, once with HSE06 and twice with dielectric-dependent PBE0, 6 runs (100 atoms): 226 to 537 s each on 16 vCPUs (AMD EPYC, Intel Xeon).", "melt and quench of the insulator on the channel with PET-MAD, 10 runs (280 atoms): 1,097 to 1,661 s each on 16 vCPUs (AMD EPYC).", "r²SCAN relaxation of the stack in our DFT code, 10 runs (376 atoms): 222 to 621 s each on 16 vCPUs (AMD EPYC, Intel Xeon)."]}